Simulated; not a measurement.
{"formula": "InAlP2", "space_group": "I-42d", "property": "point defect", "of": {"defect": "In on Al's site"}, "method": {"name": "r²SCAN supercell at one k-point, searched from several starting structures in PBEsol, corrected for its size, and set against HSE06's band edges", "program": "VASP 6.6.1, with our DFT code for the band edges and the permittivity, and pydefect 0.10.1 for the correction", "known_error": "This sort of defect wasn't checked systematically, but donors' levels deeper than 0.1 eV were 0.4 eV from measured ones on average, and anion vacancies' 0.6 eV; formation energies were 0.5 eV off for Schottky and Frenkel pairs, nearly all in halides, and a like calculation of neutral oxygen vacancies was 0.8 eV off."}, "notes": ["Charges from +2 to −2 were calculated, in a supercell of 48 atoms whose images lie 10.6 Å apart. There, at one mean-value k-point, away from Γ, VASP relaxed twelve defect structures with PBEsol, and then, with r²SCAN, the best at each charge that the defect held. A relaxation stops, often at its first step in the second functional, once it is predicted to gain under 4 meV more in the first or 8 meV in the second, and that gain is counted. One that runs out of steps may have up to 50 meV left. The size correction (after Kumagai and Oba) uses a static permittivity of 10.9 to 11.1 by axis.", "An electron that might trap itself beside it wasn't sought. Only the nearest neighbours are listed, so longer bonds may be left out.", "The remaining notes are on the crystal's structure and ground state.", "The gap in r²SCAN is typically 20 to 30% too narrow, by our tests."], "caution": "Some of these results are doubtful; see the notes after them.", "structure": {"cell": {"a": 5.691, "c": 11.327}, "sites": [["In", "4a", 0, 0, 0], ["Al", "4b", 0, 0, 0.5], ["P", "8d", 0.2773, 0.25, 0.125]], "relaxed_in": "r²SCAN", "starting_structure": "a calculated one from the Alexandria database"}, "values": {"host_band_gap_eV": 2.36, "stable_charges": [0], "transition_levels": [], "formation_energy_with_fermi_level_at_valence_band_top_eV": {"0": 0.11}, "formation_energy_with_fermi_level_in_mid_gap_eV": 0.11, "growth_for_these_energies": {"favours_the_defect": "most", "chemical_potentials_from_elements_at_0_K_eV": {"In": 0.0, "Al": -0.74}, "in_equilibrium_with": ["solid InP from the Materials Project"]}}, "ground_state": {"method": "r²SCAN", "program": "our DFT code", "energy_above_hull_meV_per_atom": 0, "magnetic_order": "none"}, "notes_on_the_results": {"notes": ["Aligned by the mean electrostatic potential, HSE06's valence-band top lies 0.28 eV below r²SCAN's, and its conduction-band bottom 0.07 eV above r²SCAN's, whose gap is 2.00 eV with the supercell's settings. Unless it is said below, a deep level stays put while those edges move, so its depth changes by that edge's shift.", "The defect is neutral at every Fermi level, with no level in the gap.", "At a charge of 0, it has 4 P at 2.52 Å, where Al had 4 P at 2.37 Å.", "With the Fermi level at the valence-band top, the formation energy is 1.22 eV at a charge of +2. By these runs that charge is never stable, and in a larger cell the defect may not keep it."]}, "run_times": {"this_property": ["Our DFT code, r²SCAN single point (8 atoms, 75 k-points): 5 s on 4 vCPUs (AMD EPYC).", "Our DFT code, HSE06 single point with band energies (8 atoms, 75 k-points, bands at 3 k-points): 38 s on 16 vCPUs (AMD EPYC).", "Our DFT code, r²SCAN single point with band energies (8 atoms, 5×5×5 k-mesh, bands at 4 k-points): 6 s on 4 vCPUs (AMD EPYC).", "Our DFT code, r²SCAN DFPT Γ-point phonons, permittivity and Born charges with their ground state (8 atoms, 75 k-points, 7×7×7 k-mesh for the density and further k-points of its own for the field's response): 26 s on 16 vCPUs (AMD EPYC).", "pydefect, finite-size charge corrections, 12 runs: 2 to 3 s each on 4 vCPUs (AMD EPYC), summing to 25 s.", "Its runs, timed or not, include those on the perfect crystal, and any on an element, but not those behind its hull of competing phases."]}}